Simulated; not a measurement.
{"formula": "Cs2IrF6", "space_group": "P-3m1", "property": "Mössbauer parameters", "of": {"nucleus": "193Ir"}, "method": {"name": "r²SCAN", "program": "dft", "known_error": "These runs use the DFT code's usual PAW data, as the ground state did."}, "notes": ["The hyperfine field rests on the calculated magnetic order, leaves out its orbital and dipolar parts, which can be as large, and isn't given as a value. It has hardly been tested at this nucleus, and may be several times off.", "Spin–orbit coupling is left out, which can move the gradients at and beside Ir. In our tests it moved some heavy elements' by next to nothing, and Bi's in Bi₂Se₃ by over half.", "The gradients are those of the magnetic state, whose order, uneven filling of the orbitals or slight distortion can give a site a gradient or an asymmetry that the structure's symmetry forbids.", "The gradient at Ir depends on how its open d shell is filled, which spin–orbit coupling, left out here, can change. In our tests on four salts of Fe with nearly degenerate d orbitals, the splittings were mostly 1.6 to 3 times too large.", "The remaining notes are on the crystal's structure and ground state.", "The magnetic orders were compared without spin–orbit coupling, which is strong on Ir, and can change which is lowest.", "r²SCAN can choose the wrong magnetic order, or give one to a crystal that really has none."], "caution": "The crystal's structure or ground state is in some doubt; see the notes after the results.", "structure": {"cell": {"a": 6.237, "c": 4.991}, "sites": [["Cs", "2d", "1/3", "2/3", 0.2925], ["Ir", "1a", 0, 0, 0], ["F", "6i", 0.1504, 0.8496, 0.7835]], "relaxed_in": "r²SCAN", "starting_structure": "a measured one from the Crystallography Open Database"}, "values": {"sites": {"Ir": {"isomer_shift_mm_per_s": -1.63, "quadrupole_splitting_mm_per_s": 6.81, "Vzz_1e21_V_per_m2": 44.2, "asymmetry": 0, "Vzz_axis": "along c", "contact_hyperfine_field_T": null}}}, "ground_state": {"method": "r²SCAN", "program": "dft", "energy_above_hull_meV_per_atom": 0, "magnetic_order": "antiferromagnetic", "kind_of_order_is_decided_in_this_method": false}, "notes_on_the_results": {"notes": ["The parameters are for atoms at rest. Velocities are for the γ ray of 73 keV. The splitting has the sign of eQVzz, for the ground level's tabulated quadrupole moment Q of +751 mb (Stone, IAEA, INDC(NDS)-0833, 2021).", "At Ir the calculation gives a contact hyperfine field of size 38.6 T.", "By Löwdin's projections in the DFT code, Ir's d orbitals hold 6.73 electrons, and dxy + dx²−y² − (dxz + dyz)/2 − dz² is +0.48, with z along the axis of Vzz. These counts move charge from anions to cations, so they compare only between sites with like neighbours, and to about 0.03 electron. A positive imbalance makes Vzz more positive, but uneven p orbitals, which aren't counted, often outweigh it.", "The isomer shift is against Ir metal, from the density at the nucleus by a straight line that is fitted to the measured shifts of 7 sites. So few sites make the known error itself unsure, and five of them are complex ions, which we calculated in salts of our own choice.", "The remaining notes are on the crystal's structure and ground state.", "The magnetic order is undecided, since the lowest states are too close to rank with confidence.", "The gap depends on the order: in r²SCAN and on the same k-points, another state, with a net moment of 1.0 μB per formula unit, has a gap that is 0.06 eV narrower.", "Without a U, the gap in r²SCAN of a compound with moments on an open d shell can be several times too narrow.", "We don't give the band gap with spin–orbit coupling, which is in doubt."]}, "run_times": {"this_property": ["r²SCAN single point with electric field gradients (18 atoms, 144 k-points, spin-polarised): 44 s on 4 vCPUs (Intel Xeon).", "r²SCAN single point (18 atoms, 144 k-points, spin-polarised): 22 s on 16 vCPUs (AMD EPYC).", "Together these used 8.8 vCPU-minutes."]}}